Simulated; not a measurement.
{"formula": "Rh2MnSb", "space_group": "Fm-3m", "property": "Mössbauer parameters", "of": {"nucleus": "121Sb"}, "method": {"name": "r²SCAN", "program": "dft", "known_error": "In our tests its isomer shifts missed 16 measured ones by 0.5 mm/s on average, and its quadrupole couplings missed 83 measured ones of various elements, three of them Sb's, by 10% in the median."}, "notes": ["The parameters are for atoms at rest. Velocities are for the γ ray of 37.13 keV.", "The hyperfine field rests on the calculated magnetic order, leaves out its orbital and dipolar parts, and isn't given as a value. At Sb in Pd₂MnSb it was 15% too large (Phys. Rev. C 13, OSTI 7362589).", "The isomer shift is against InSb, from the density at the nucleus by a straight line that is fitted to the measured shifts of 16 sites. In our tests that line put InSb itself at +0.47 mm/s, and not at zero. How well it ranks similar crystals hasn't been tested.", "The values leave out spin–orbit coupling.", "The remaining notes are on the crystal's structure and ground state.", "r²SCAN can give a metal moments that are too large, or that the real one lacks, and can choose the wrong order."], "caution": "The crystal's structure or ground state is in some doubt; see the notes after the results.", "structure": {"cell": {"a": 6.281}, "sites": [["Rh", "8c", 0.25, 0.25, 0.25], ["Mn", "4a", 0, 0, 0], ["Sb", "4b", 0.5, 0.5, 0.5]], "relaxed_in": "r²SCAN", "starting_structure": "a calculated one from the Alexandria database"}, "values": {"sites": {"Sb": {"isomer_shift_mm_per_s": 3.2, "quadrupole_coupling_mm_per_s": 0, "contact_hyperfine_field_T": null}}}, "ground_state": {"method": "r²SCAN", "program": "dft", "energy_above_hull_meV_per_atom": 61, "magnetic_order": "ferromagnetic"}, "notes_on_the_results": {"notes": ["At Sb the calculation gives a contact hyperfine field of +68.5 T, counted as positive along the crystal's net spin moment.", "By Löwdin's projections, Sb's valence shell holds 1.51 s and 3.51 p electrons. These counts move charge from anions to cations, so they compare only between sites with like neighbours, and to about 0.03 electron. In a few test crystals an s electron was worth about −19 mm/s of shift, and a p electron +1.", "The remaining notes are on the crystal's structure and ground state.", "Another structure of this formula, one from Alexandria in space group I4/mmm, lies 32 meV per atom below the crystal."]}, "run_times": {"this_property": ["r²SCAN single point with electric field gradients (4 atoms, 25×25×25 k-mesh, spin-polarised): 25 s on 16 vCPUs (Intel Xeon).", "r²SCAN single point with electric field gradients (4 atoms, 19×19×19 k-mesh, spin-polarised): 61 s on 4 vCPUs (Intel Xeon).", "r²SCAN single point (4 atoms, 15×15×15 k-mesh, spin-polarised): 47 s on 4 vCPUs (Intel Xeon).", "Together these used 14 vCPU-minutes."]}}